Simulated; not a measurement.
{"formula": "La2Si3O9", "space_group": "P6_3/m", "property": "effective masses", "method": {"name": "r²SCAN without spin–orbit coupling or phonons, as the bare bands' conductivity masses, averaged over each edge's carriers at 300 K", "program": "The DFT code and BoltzTraP2 26.3.1"}, "notes": ["A carrier's mass is the harmonic mean over directions.", "The distance to the next band is the least at one k-point, among the states within 0.1 eV of the edge.", "A density-of-states mass gives the effective density of states at 300 K, and can lie under the conductivity mass where a band isn't parabolic.", "The remaining notes are on the crystal's structure and ground state.", "The gap in r²SCAN is typically 20 to 30% too narrow, by our tests."], "caution": "Some of these results are doubtful; see the notes after them.", "structure": {"cell": {"a": 6.786, "c": 10.162}, "sites": [["La", "4f", "1/3", "2/3", 0.0271], ["Si", "6h", 0.2738, 0.0398, 0.25], ["O", "6h", 0.0337, 0.7938, 0.25], ["O", "12i", 0.0418, 0.6362, 0.6175]], "relaxed_in": "r²SCAN", "starting_structure": "a calculated one from the Materials Project"}, "values": {"electron_mass_mₑ": 4.0, "electron_masses_by_direction_mₑ": {"in the ab plane": 6.8, "along c": 2.2}, "electron_density_of_states_mass_mₑ": 2.8, "effective_density_of_conduction_states_at_300_K_per_cm3": 1.2e+20, "conduction_bottom_at": "Γ", "distance_to_the_next_conduction_band_eV": 0.06, "hole_mass_mₑ": 3.8, "hole_masses_by_direction_mₑ": {"in the ab plane": 8.1, "along c": 1.8}, "hole_density_of_states_mass_mₑ": 5.8, "effective_density_of_valence_states_at_300_K_per_cm3": 3.5e+20, "valence_top_at": "K", "distance_to_the_next_valence_band_eV": 0.12}, "ground_state": {"method": "r²SCAN", "program": "dft", "energy_above_hull_meV_per_atom": 43, "magnetic_order": "none"}, "notes_on_the_results": {"notes": ["The remaining notes are on the crystal's structure and ground state.", "Learned potentials relaxed some other structures of this formula and put them higher, and DFT didn't calculate them, so one may still be lower."], "on_the_method": {"known_error": "We have no test on bands as narrow as its electrons' and holes', whose masses depend strongly on the functional, and whose real carriers often hop as small polarons."}}, "run_times": {"this_property": ["r²SCAN single point with band energies, 6 runs (28 atoms, 48 k-points): from 12 s (bands at 24 k-points) to 41 s (bands at 320 k-points) on 16 vCPUs (AMD EPYC), summing to 2.4 min.", "BoltzTraP2, band interpolation and Boltzmann transport (28 atoms, 8 bands, 398 irreducible k-points): 17 s on 4 vCPUs (AMD EPYC).", "Together these used 40 vCPU-minutes."]}}